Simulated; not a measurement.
{"material": "amorphous SiO₂/largely crystalline HfO₂ with an oxide layer of 50% Nb and 50% Ta", "family": "dipole layers between amorphous silica and largely crystalline hafnia", "design": {"dopant": "Nb", "codopant": "Ta", "share": 50}, "added_cations_1e14_per_cm2": {"Nb": 3.63, "Ta": 3.63}, "method": "Learned potentials made this structure. NEP89 quenched the two films, and PET-MAD relaxed them, and then, with every mass set to 25 u, melted the middle of the stack at 5000 K, held it at 3200 K for 4.5 ps, cooled it to 1400 K in 9 ps and then to 100 K, and relaxed it. r²SCAN at 500 eV (PAW, Γ point, dipole correction) then relaxed it for up to 12 steps, towards 0.12 eV/Å. Atoms tagged 0 stayed where the potentials put them, and those tagged 2 moved as one body. The undoped stacks' and crystalline oxides' values were calculated beforehand in the DFT code, with the same PAW files. A threshold shift is the vacuum step of a blank, which is the same stack with a layer of HfO₂, less this stack's.", "check_against_measurements": "This method missed its check: for six elements, differences between mean shifts were 0.32 V off, where 0.25 was allowed and predicting no change gives 0.44. That supports a large change's direction, and not its size. The other quantities are unchecked. No measured shift was compared for Nb.", "limits": "There is no silicon channel, gate metal or fixed charge, and the layer was put at the interface by hand. The potentials have no explicit long-range electrostatics. PET-MAD's energies favour large dipoles more than r²SCAN's do, so it probably exaggerates differences between layers. The slab's free faces can set its gap. The melt's height is fixed by an assumed volume for each oxide, which the added thickness mostly repeats.", "note": "This is one small glass. Its step scatters from glass to glass by 0.6 to 1.2 V, depending on the layer, so only the mean of many is a prediction. A state's shares are as the DFT code divides it among the atoms, and another division would give other shares.", "zero_of_the_shifts": "The blank only adds HfO₂ to HfO₂, which should shift nothing, yet its vacuum step lies 0.26 ± 0.05 V from that of the stack with no layer, for an unknown cause. So the zero of these shifts is unsure by about that much, and those from the blank were mostly more negative than the measured ones. This layer's mean shift is negative from the blank and positive from the stack with no layer, so the calculation doesn't show which way it moves a threshold.", "threshold_shift_of_all_cells_V": {"mean": -0.201, "standard_error": 0.067, "cells": 128, "mean_from_the_stack_with_no_layer": 0.063}, "r2SCAN": {"vacuum_step_hafnia_less_silica_eV": -1.852, "slab_gap_eV": 3.104, "highest_filled_state_shares": {"O": 0.96, "Si": 0.02, "Hf": 0.0, "Nb": 0.01, "Ta": 0.0}, "lowest_empty_state_shares": {"O": 0.33, "Si": 0.0, "Hf": 0.05, "Nb": 0.6, "Ta": 0.02}, "threshold_shift_V": 0.886, "largest_force_left_eV_per_angstrom": 0.133, "dopants": {"Nb": {"effective_coordination_number": 5.02, "oxygen_bond_angstrom": 1.943, "share_of_its_oxygens_on_Si": 0.24, "share_of_its_oxygens_on_Hf": 0.62}, "Ta": {"effective_coordination_number": 5.14, "oxygen_bond_angstrom": 1.936, "share_of_its_oxygens_on_Si": 0.3, "share_of_its_oxygens_on_Hf": 0.55}}, "Si_O_Si_bridges": 41, "oxygens_on_one_Si": 14, "O_O_bonds": 0}, "HSE06_on_that_structure": {"vacuum_step_hafnia_less_silica_eV": -1.987, "slab_gap_eV": 4.207}, "structure_from_the_learned_potentials": {"cell_angstrom": [10.5, 10.5, 30.0], "elements": "O Si Si Si O O O Si O O O O O O O Si O O Si Si O O Si O O Si O O Si O Si O Si O Si O O O Si O O O O O Si Si O O O Si O O O O Si O O Si O O O O O Si O Si O Si Si Si O O O O Hf O O O Hf Hf O Hf O Hf Hf O O Hf O O O O Hf O O O O Hf Hf O O O Hf O O Hf O O O O Hf O Hf Hf O O Hf Hf Hf O O O O O O O O O Hf O O Hf Hf Hf Hf O O O O Hf O O O O O O O Nb Ta Nb O Nb O O O O O O O O O O O Ta O O Nb O O Ta Ta O", "tags": "0001010110010101001110110111000101111000000100001001010101111010110001011212121111122222121211121222222211212221121212112122121111212212112221111111111111111111111111111111", "positions_angstrom": [[7.743, 0.365, 5.707], [9.655, 6.299, 8.326], [7.18, 1.645, 6.582], [8.756, 8.597, 10.231], [1.966, 5.513, 5.909], [2.649, 4.115, 9.893], [10.245, 7.582, 7.541], [1.015, 10.265, 9.819], [1.343, 0.14, 11.338], [6.762, 8.245, 5.512], [7.498, 1.3, 8.16], [6.082, 6.984, 12.341], [8.402, 5.485, 7.675], [4.103, 0.48, 13.75], [0.429, 5.288, 8.247], [5.362, 5.904, 11.37], [3.124, 0.401, 6.933], [3.268, 7.054, 7.671], [7.135, 4.879, 15.439], [2.467, 4.82, 11.395], [7.496, 9.701, 10.08], [9.973, 4.476, 5.956], [0.718, 7.321, 15.815], [1.231, 6.56, 14.405], [5.882, 6.712, 7.5], [6.709, 3.489, 12.58], [8.498, 8.235, 11.745], [6.778, 0.567, 13.502], [1.796, 0.036, 7.803], [5.55, 1.588, 6.383], [4.544, 6.226, 8.258], [10.117, 9.458, 9.857], [3.195, 3.532, 8.35], [8.994, 7.087, 9.592], [0.358, 10.079, 12.517], [10.28, 3.619, 18.419], [1.365, 6.088, 11.676], [1.057, 1.199, 8.698], [6.973, 10.341, 8.709], [4.412, 6.795, 5.373], [4.245, 4.676, 7.876], [9.366, 8.758, 5.521], [4.045, 2.17, 8.458], [3.898, 5.416, 11.897], [7.913, 9.271, 6.102], [8.308, 4.665, 6.278], [7.144, 5.593, 5.474], [2.264, 9.379, 8.849], [2.849, 8.971, 15.024], [2.872, 6.86, 6.094], [5.365, 10.351, 8.351], [4.99, 6.368, 9.828], [7.734, 9.245, 7.75], [0.593, 8.479, 12.594], [6.051, 6.814, 5.888], [9.006, 1.314, 14.624], [7.751, 3.126, 6.252], [5.429, 1.391, 13.842], [9.364, 0.196, 12.354], [6.053, 7.496, 21.008], [7.023, 4.055, 14.072], [1.903, 3.441, 7.338], [7.977, 2.484, 12.298], [0.908, 4.65, 6.815], [6.396, 4.593, 11.443], [0.526, 6.868, 12.858], [0.64, 10.018, 6.832], [0.274, 8.526, 6.341], [4.538, 0.976, 7.501], [8.29, 1.129, 13.191], [1.712, 7.989, 5.703], [5.448, 2.042, 15.377], [6.405, 0.749, 17.594], [2.202, 5.724, 22.806], [9.968, 2.299, 20.351], [10.175, 2.228, 22.599], [9.055, 0.369, 17.427], [2.203, 9.224, 22.808], [4.793, 2.215, 20.462], [4.629, 5.653, 20.461], [3.411, 9.175, 18.689], [9.956, 5.652, 20.523], [3.486, 5.263, 15.026], [3.669, 9.223, 24.206], [6.333, 0.48, 23.104], [7.448, 2.231, 22.807], [4.92, 5.729, 22.622], [6.333, 7.478, 23.104], [8.002, 8.86, 14.293], [4.964, 0.477, 24.579], [0.949, 0.241, 13.896], [7.779, 3.98, 24.623], [9.968, 9.146, 20.525], [3.577, 7.458, 20.61], [0.812, 3.958, 20.876], [7.446, 9.23, 22.809], [3.37, 5.829, 18.636], [3.668, 2.222, 24.206], [8.925, 2.228, 24.187], [10.218, 7.478, 24.554], [7.777, 0.481, 24.622], [10.174, 5.727, 22.599], [3.668, 5.723, 24.204], [4.92, 9.228, 22.623], [0.852, 7.499, 20.954], [1.885, 4.139, 14.513], [2.52, 7.472, 24.622], [6.058, 3.949, 20.96], [2.521, 3.973, 24.622], [4.964, 7.474, 24.579], [1.089, 0.473, 23.087], [3.749, 3.508, 17.393], [2.062, 7.467, 19.272], [1.089, 3.973, 23.084], [8.866, 0.369, 20.494], [2.52, 0.473, 24.627], [7.38, 4.048, 19.288], [8.925, 5.727, 24.186], [1.942, 4.05, 18.87], [3.505, 3.882, 20.326], [10.219, 3.975, 24.555], [8.804, 7.41, 20.916], [10.216, 0.478, 24.554], [4.964, 3.977, 24.58], [6.059, 5.772, 19.076], [4.921, 2.23, 22.623], [5.972, 0.529, 20.863], [5.348, 2.605, 12.771], [4.862, 9.228, 20.477], [10.125, 6.383, 16.559], [2.203, 2.222, 22.808], [7.405, 7.398, 19.465], [1.088, 7.474, 23.084], [8.924, 9.228, 24.187], [10.018, 0.048, 15.746], [7.448, 5.728, 22.807], [5.772, 2.856, 18.741], [8.565, 5.751, 18.958], [7.779, 7.478, 24.621], [6.333, 3.979, 23.105], [10.174, 9.228, 22.599], [8.223, 2.176, 19.122], [8.728, 8.879, 18.887], [3.385, 0.256, 20.886], [9.525, 6.377, 13.15], [10.466, 8.666, 15.485], [0.8, 0.453, 20.956], [7.808, 0.207, 18.763], [4.933, 1.857, 17.198], [3.563, 8.751, 16.68], [6.29, 9.129, 19.043], [2.163, 0.332, 19.468], [1.347, 0.451, 16.463], [10.488, 3.793, 15.093], [8.769, 3.966, 20.796], [0.98, 9.277, 19.095], [0.897, 5.837, 19.099], [8.181, 4.245, 16.557], [1.356, 2.011, 19.146], [5.796, 4.785, 16.383], [1.923, 7.576, 16.991], [4.677, 7.308, 16.678], [2.62, 2.389, 15.002], [2.569, 0.535, 14.92], [7.419, 6.377, 15.018], [1.655, 4.625, 16.84], [7.807, 7.418, 13.342], [3.982, 0.193, 16.485], [1.967, 3.818, 12.578], [4.063, 5.315, 16.747], [10.099, 4.515, 16.755], [3.8, 1.338, 18.783]]}, "structure_after_r2SCAN": {"cell_angstrom": [10.5, 10.5, 30.0], "elements": "O Si Si Si O O O Si O O O O O O O Si O O Si Si O O Si O O Si O O Si O Si O Si O Si O O O Si O O O O O Si Si O O O Si O O O O Si O O Si O O O O O Si O Si O Si Si Si O O O O Hf O O O Hf Hf O Hf O Hf Hf O O Hf O O O O Hf O O O O Hf Hf O O O Hf O O Hf O O O O Hf O Hf Hf O O Hf Hf Hf O O O O O O O O O Hf O O Hf Hf Hf Hf O O O O Hf O O O O O O O Nb Ta Nb O Nb O O O O O O O O O O O Ta O O Nb O O Ta Ta O", "tags": "0001010110010101001110110111000101111000000100001001010101111010110001011212121111122222121211121222222211212221121212112122121111212212112221111111111111111111111111111111", "positions_angstrom": [[7.743, 0.365, 5.707], [9.655, 6.299, 8.326], [7.18, 1.645, 6.582], [8.729, 8.574, 10.226], [1.966, 5.513, 5.909], [2.664, 4.02, 9.852], [10.245, 7.582, 7.541], [1.016, 10.233, 9.785], [1.397, 0.01, 11.306], [6.762, 8.245, 5.512], [7.498, 1.3, 8.16], [6.183, 6.672, 12.376], [8.402, 5.485, 7.675], [4.031, 0.13, 13.536], [0.429, 5.288, 8.247], [5.382, 5.7, 11.329], [3.124, 0.401, 6.933], [3.268, 7.054, 7.671], [7.276, 4.471, 15.201], [2.49, 4.654, 11.346], [7.498, 9.7, 10.08], [9.973, 4.476, 5.956], [0.819, 6.867, 15.604], [1.224, 6.142, 14.157], [5.882, 6.712, 7.5], [6.702, 3.183, 12.348], [8.376, 8.15, 11.732], [6.725, 0.177, 13.16], [1.796, 0.036, 7.803], [5.55, 1.588, 6.383], [4.544, 6.226, 8.258], [10.118, 9.404, 9.847], [3.195, 3.532, 8.35], [8.991, 7.067, 9.603], [0.344, 9.817, 12.337], [10.191, 2.996, 18.251], [1.374, 5.889, 11.481], [1.057, 1.199, 8.698], [6.973, 10.341, 8.709], [4.412, 6.795, 5.373], [4.245, 4.676, 7.876], [9.366, 8.758, 5.521], [4.045, 2.17, 8.458], [3.917, 5.239, 11.878], [7.913, 9.271, 6.102], [8.308, 4.665, 6.278], [7.144, 5.593, 5.474], [2.264, 9.379, 8.849], [2.924, 8.504, 14.719], [2.872, 6.86, 6.094], [5.365, 10.351, 8.351], [4.998, 6.313, 9.841], [7.734, 9.245, 7.75], [0.584, 8.218, 12.368], [6.051, 6.814, 5.888], [8.88, 0.979, 14.411], [7.751, 3.126, 6.252], [5.377, 1.001, 13.568], [9.364, -0.057, 12.148], [6.138, 6.81, 20.662], [7.19, 3.742, 13.787], [1.903, 3.441, 7.338], [7.926, 2.146, 12.003], [0.908, 4.65, 6.815], [6.348, 4.341, 11.27], [0.544, 6.616, 12.669], [0.64, 10.018, 6.832], [0.274, 8.526, 6.341], [4.538, 0.976, 7.501], [8.226, 0.825, 12.944], [1.712, 7.989, 5.703], [5.515, 1.578, 15.124], [6.362, 0.11, 17.356], [2.273, 5.052, 22.471], [9.991, 1.65, 20.036], [10.246, 1.557, 22.264], [8.995, -0.225, 17.137], [2.274, 8.552, 22.474], [4.905, 1.616, 20.141], [4.754, 5.014, 20.131], [3.51, 8.586, 18.384], [10.054, 4.981, 20.196], [3.348, 4.82, 14.886], [3.739, 8.551, 23.871], [6.404, -0.192, 22.769], [7.519, 1.559, 22.472], [4.991, 5.057, 22.287], [6.404, 6.806, 22.77], [8.302, 8.644, 14.369], [5.034, -0.195, 24.244], [0.83, -0.128, 13.775], [7.849, 3.308, 24.288], [10.049, 8.482, 20.184], [3.663, 6.823, 20.306], [0.893, 3.293, 20.572], [7.516, 8.558, 22.474], [3.478, 5.238, 18.349], [3.739, 1.551, 23.871], [8.996, 1.556, 23.852], [10.288, 6.806, 24.219], [7.848, -0.191, 24.287], [10.244, 5.055, 22.264], [3.738, 5.051, 23.869], [4.991, 8.557, 22.288], [0.93, 6.83, 20.62], [1.727, 3.714, 14.394], [2.591, 6.801, 24.288], [6.143, 3.311, 20.625], [2.591, 3.301, 24.287], [5.034, 6.803, 24.245], [1.159, -0.199, 22.752], [3.812, 2.994, 17.08], [2.165, 6.831, 18.962], [1.159, 3.301, 22.75], [8.939, -0.31, 20.193], [2.591, -0.199, 24.292], [7.518, 3.404, 18.878], [8.996, 5.055, 23.852], [2.022, 3.347, 18.587], [3.594, 3.267, 20.018], [10.289, 3.303, 24.22], [8.879, 6.734, 20.576], [10.286, -0.194, 24.22], [5.034, 3.305, 24.246], [6.177, 5.116, 18.713], [4.992, 1.558, 22.288], [6.05, -0.119, 20.498], [5.344, 2.309, 12.598], [4.916, 8.571, 20.146], [10.244, 6.002, 16.436], [2.274, 1.55, 22.474], [7.505, 6.745, 19.115], [1.158, 6.802, 22.75], [8.995, 8.556, 23.852], [9.799, -0.513, 15.377], [7.518, 5.057, 22.473], [5.841, 2.307, 18.399], [8.739, 5.142, 18.548], [7.849, 6.806, 24.286], [6.404, 3.307, 22.77], [10.244, 8.556, 22.264], [8.206, 1.494, 18.89], [8.802, 8.238, 18.566], [3.444, -0.421, 20.558], [9.504, 6.18, 12.911], [10.666, 8.23, 15.271], [0.878, -0.209, 20.628], [7.801, -0.461, 18.503], [4.979, 1.308, 16.913], [3.659, 8.234, 16.341], [6.366, 8.458, 18.734], [2.224, -0.293, 19.146], [1.29, -0.095, 16.262], [10.287, 3.614, 14.92], [8.813, 3.358, 20.48], [1.067, 8.626, 18.775], [1.006, 5.17, 18.78], [8.132, 3.734, 16.421], [1.338, 1.366, 18.818], [5.836, 4.345, 15.938], [2.093, 6.986, 16.698], [4.805, 6.819, 16.373], [2.489, 1.952, 14.776], [2.475, 0.103, 14.778], [7.621, 6.006, 14.901], [1.553, 3.895, 16.641], [7.9, 7.21, 13.306], [3.952, -0.277, 16.229], [1.928, 3.612, 12.449], [4.173, 4.824, 16.492], [10.07, 4.15, 16.706], [3.811, 0.84, 18.521]]}, "run_times": ["melt and quench of 2 cells with the learned potential PET-MAD, 64 runs (172 atoms): 2,566 to 5,999 s each on 4 vCPUs (AMD EPYC, Intel Xeon).", "r²SCAN relaxation, 128 runs (172 atoms): 135 to 1,030 s each on 16 vCPUs (AMD EPYC, Intel Xeon).", "HSE06 single point, 4 runs (172 atoms): 442 to 1,088 s each on 16 vCPUs (AMD EPYC, Intel Xeon)."]}